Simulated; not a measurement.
{"formula": "LaGaTiO5", "space_group": "C2/c", "property": "Bader charges", "method": {"name": "r²SCAN, with Bader's analysis of the density", "program": "our DFT code", "known_error": "In our tests on over 100 crystals, our DFT code's and VASP's mean charges of an element differed by 0.01 e in the median, and by about 0.3 e at most, in perchlorates, where our DFT code's match a calculation with all the electrons."}, "notes": ["Sites are numbered by element in the order of the structure's list, and are given only where an element's atoms differ by 0.05 e or more.", "A Bader charge is not an oxidation state: in a salt it's usually smaller, and in an alloy it also counts how the atoms share the space.", "Our own script averages the atoms' charges, and gives any maximum of the density on a bond between two like atoms of a non-metal or metalloid to those atoms.", "The remaining notes are on the crystal's structure and ground state.", "In a wide-gap oxide of Ti, V, Nb, Ta, Mo or W, the gap in r²SCAN is typically 0 to 15% below the measured edge of absorption, by our tests."], "values": {"mean_charges_e": {"La": 2.22, "Ga": 1.91, "Ti": 2.38, "O": -1.3}, "charges_of_unlike_sites_e": {"O1": -1.22, "O2": -1.32, "O3": -1.32}, "mean_basin_volumes_Å3": {"La": 18.4, "Ga": 8.7, "Ti": 6.8, "O": 13.6}}, "structure": {"cell": {"a": 6.709, "b": 9.115, "c": 7.216, "beta": 112.3}, "sites": [["La", "4e", 0, 0.3304, 0.25], ["Ga", "4e", 0, 0.6842, 0.25], ["Ti", "4a", 0, 0, 0], ["O", "4e", 0, 0.0655, 0.25], ["O", "8f", 0.1034, 0.2029, 0.5965], ["O", "8f", 0.1937, 0.4435, 0.9256]], "relaxed_in": "r²SCAN", "starting_structure": "a calculated one from the Alexandria database"}, "ground_state": {"method": "r²SCAN", "program": "our DFT code", "energy_above_hull_meV_per_atom": 30, "magnetic_order": "none"}, "run_times": {"this_property": ["Our DFT code, r²SCAN single point with Bader charges (16 atoms, 192 k-points): 9 s on 16 vCPUs (AMD EPYC)."]}}